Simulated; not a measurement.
{"formula": "CuGaBr4", "space_group": "P-42c", "property": "relaxed structure and formation energy", "method": {"name": "r²SCAN+rVV10", "program": "dft"}, "notes": ["A learned potential took the relaxation's first steps, and DFT finished it. No distortion of lower symmetry was looked for, except any that an order of spins or orbitals brings, so the crystal may be unstable against one.", "The hull is built from a list of measured and predicted phases of these elements, in the same method. Most of those were relaxed by a learned potential and then loosely by DFT, which in a few left the potential's cell as it was.", "In our tests the cohesive energies of 22 transition metals missed by 0.4 eV per atom on average, and a compound carries its elements' errors in proportion.", "The formation energy is relative to fcc Cu, α-Ga and solid Br₂.", "The relaxed crystal is itself among the listed phases, one from the Materials Project.", "r²SCAN binds monovalent Cu in halides too weakly against divalent Cu and the metal, by 0.3 to 0.5 eV for each Cu atom in our tests against measurement. So it makes the real CuCl, CuBr and CuI unstable, and halides with less Cu too stable.", "r²SCAN+rVV10 puts Cu's and Ag's filled d levels too high, so such a compound's gap is typically 1 to 2 eV too narrow, and can close."], "caution": "Some of these results are doubtful; see the notes after them.", "values": {"formation_energy_eV_per_atom": -0.753, "energy_above_hull_meV_per_atom": 0, "cohesive_energy_eV_per_atom": 2.94, "band_gap_eV": 2.0, "gap_is_direct": false, "least_direct_gap_eV": 2.05, "density_g_per_cm3": 4.49, "volume_Å3_per_atom": 27.91, "magnetic_order": "none", "dimensions_of_bonding": 3, "is_polar": false, "nearest_neighbours_Å": {"Ga–Br": 2.35, "Cu–Br": 2.43}, "neighbours": {"Cu": "4 Br at 2.43 Å [CuBr₄ tetrahedron]", "Ga": "4 Br at 2.35 Å [GaBr₄ tetrahedron]", "Br": "1 Ga at 2.35 Å and 1 Cu at 2.43 Å (Ga–Br–Cu 108°)"}, "shortest_distances_of_other_pairs_Å": {"Cu–Ga": 3.87}, "lowest_mixture_of_other_formulas": [{"formula": "GaBr3", "space_group": "P2_1/c", "share_of_atoms": 0.667, "formation_energy_eV_per_atom": -0.912, "structure_is_from": "the Materials Project"}, {"formula": "Cu3Br4", "space_group": "P-43m", "share_of_atoms": 0.292, "formation_energy_eV_per_atom": -0.405, "structure_is_from": "OQMD"}, {"formula": "Cu", "share_of_atoms": 0.042}], "energy_above_that_mixture_meV_per_atom": -28}, "structure": {"cell": {"a": 5.607, "c": 10.654}, "sites": [["Cu", "2e", 0, 0, 0], ["Ga", "2b", 0.5, 0, 0.25], ["Br", "8n", 0.2506, 0.2617, 0.6251]], "relaxed_in": "r²SCAN+rVV10", "before_relaxation": {"source": "a calculated one from the Materials Project", "space_group": "P-42c", "cell": {"a": 5.785, "c": 10.629}, "sites": [["Cu", "2e", 0, 0, 0], ["Ga", "2b", 0.5, 0, 0.25], ["Br", "8n", 0.2387, 0.2646, 0.624]]}}, "notes_on_the_results": {"notes": ["Through its 4 Br, Cu shares corners with 4 Ga. Through its 4 Br, Ga shares corners with 4 Cu.", "Another structure of this formula, one built by analogy with a form of CuGaI₄, in space group I-4, is level with the crystal, and has nearly the same volume.", "No moments survive from a start with parallel spins.", "The band gap is indirect, from M to Γ. The least direct gap lies at Γ."], "on_the_method": {"known_error": "On compounds with a large volume per atom in our tests, it missed measured formation enthalpies by 0.06 eV per atom and volumes by 1.7% on average. Its competing phases and elements may have used any of our builds. Put on one zero, their energies agreed within 0.13 meV per atom in nine of ten, but about one magnetic run in fifty ended in another state."}}, "run_times": {"relaxation_and_ground_state": ["r²SCAN+rVV10 single point, 2 runs (12 atoms): 31 s (128 k-points) and 32 s (36 k-points, spin-polarised) on 4 vCPUs (Intel Xeon).", "r²SCAN+rVV10 relaxation (12 atoms, 36 k-points, 6 steps): 26 s on 4 vCPUs (Intel Xeon).", "r²SCAN+rVV10 single point with band energies (12 atoms, 36 k-points, bands at 43 k-points): 10 s on 16 vCPUs (Intel Xeon).", "r²SCAN+rVV10 single point with band energies (12 atoms, 36 k-points, bands at 6 k-points): 13 s on 4 vCPUs (Intel Xeon).", "Together these used 9.5 vCPU-minutes."]}}